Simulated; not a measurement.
{"formula": "Rb2Na2ZrTe4", "space_group": "C222", "property": "spin–orbit splittings at the band edges", "method": {"name": "r²SCAN with spin–orbit coupling", "program": "dft", "known_error": "In our tests on 11 semiconductors with no atom heavier than tellurium, r²SCAN's split-off energies were typically 5% under the measured ones (in Carrier and Wei, arXiv:cond-mat/0403409), while its gaps are usually too narrow, and its spin splittings have had only one test against measurement (Sakano et al., arXiv:1205.3005)."}, "notes": ["The bands, and so the gap, were made self-consistent with spin–orbit coupling, with no atom moved.", "Coordinates of k are in the reciprocal axes of the conventional cell.", "The remaining notes are on the crystal's structure and ground state.", "The gap in r²SCAN+rVV10 is typically 20 to 30% too narrow, by our tests."], "structure": {"cell": {"a": 7.065, "b": 14.867, "c": 7.008}, "sites": [["Rb", "4k", 0.25, 0.25, 0.2534], ["Na", "2a", 0, 0, 0], ["Na", "2c", 0.5, 0, 0.5], ["Zr", "2b", 0, 0.5, 0], ["Te", "8l", 0.2193, 0.3868, 0.78]], "relaxed_in": "r²SCAN+rVV10", "starting_structure": "a calculated one, made by putting other elements into a structure from the Materials Project or the Crystallography Open Database and relaxing it with the learned potential PET-OMat"}, "values": {"r²SCAN_gap_without_the_coupling_eV": 1.95, "r²SCAN_gap_with_the_coupling_eV": 1.92, "valence_top_at": "near k = (0.03, 0, 0.49)", "conduction_bottom_at": "near k = (0.03, 0, 0.49)", "valence_spin_splitting_meV": 7, "valence_spin_splitting_coefficient_α_eV_Å": 0.15, "conduction_spin_splitting_meV": 0, "conduction_spin_splitting_coefficient_α_eV_Å": 0.1}, "ground_state": {"method": "r²SCAN+rVV10", "program": "dft", "energy_above_hull_meV_per_atom": 60, "magnetic_order": "none"}, "notes_on_the_results": {"notes": ["Without the coupling, neither edge is a threefold level that lies clear of the other bands, so no split-off energy is given.", "Spins at the valence edge: the band's two branches lie 7.5 meV apart. The edge lies 0.025 Å⁻¹ from the zone-boundary point k = (0, 0, 0.5), where time reversal makes them meet, and 1.5 meV higher than the band there. Near that point they part by 2αk, with a linear coefficient α of 0.15 eV Å along [1 0 0] and next to nothing across it. The spins keep mostly to one axis, along [1 0 0]. Their component along it makes up 93% of their squared length, with each direction of k weighted by its splitting squared. Rashba's pattern makes up 0% of the spins' squared length, with the same weights.", "Spins at the conduction edge: the band's two branches lie within 1 meV of each other. Near the zone-boundary point k = (0, 0, 0.5) they part by 2αk, with a linear coefficient α of 0.10 eV Å along [1 0 0] and next to nothing across it. The spins keep mostly to one axis, along [1 0 0]. Their component along it makes up 97% of their squared length, with each direction of k weighted by its splitting squared. Rashba's pattern makes up 0% of the spins' squared length, with the same weights."]}, "run_times": {"this_property": ["r²SCAN single point, 2 runs (9 atoms): 14 s (36 k-points) and 36 s (120 k-points) on 4 vCPUs (Intel Xeon).", "r²SCAN single point with band energies, 2 runs (9 atoms, 36 k-points): 23 s (bands at 13 k-points) and 45 s (bands at 52 k-points) on 4 vCPUs (Intel Xeon).", "r²SCAN+SOC single point with band energies (9 atoms, 36 k-points, with a search for the band edges over many further k-points): 65 s on 16 vCPUs (Intel Xeon).", "Together these used 25 vCPU-minutes."]}}